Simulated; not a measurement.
{"formula": "Yb2(C3H2O6)3·6H2O", "space_group": "R32", "property": "orbital make-up of the electronic states", "method": {"name": "r²SCAN+rVV10, with Löwdin's projections of the states", "program": "our DFT code", "known_error": "In our tests on 61 crystals, our DFT code and VASP agreed within 0.05 eV on a centre and 1 point on a share nine times in ten, but another choice of orbitals often changes a share by 10 to 60% of itself, and typically moves a centre by 0.1 eV, or by 0.3 for an early metal's d and 0.7 for a metal's p."}, "notes": ["Our DFT code projects the states on free atoms' orbitals, made orthogonal by Löwdin's method, and our own script averages over energy, so counts and shares are approximate.", "A shell's centre is the mean energy of the middle 80% of its filled states, over all its element's atoms, and its marks are the means around their 10% and 90% points. Its count includes its share of the bonds, so a formally empty shell has one too.", "What a shell has below the lowest energy that is counted, as in the 2s bands of N, O and F, is left out, so its count can be short.", "Energies are from the valence-band top, and states are counted down to −12 eV. A shell may have gaps between its marks, so its centre is a mean and needn't be a level. Weight in a distant band can pull a mark far out, and the centre too.", "The shares of the highest filled and the lowest empty state are means over any states that are degenerate with them. Those within 0.3 eV can differ, since a flatter band nearby can outweigh that state.", "The rest of the states lies in shells that aren't named, such as most elements' outer s, or in no orbital, as between the atoms. Most metals' empty p shells aren't projected on, so their neighbours' counts and shares take in part of that weight.", "The d shell of Yb is wide enough to take in part of the neighbours' states, so its weight in the filled states can be too high.", "These states are calculated without spin–orbit coupling, which would split Yb 4f.", "The remaining notes are on the crystal's structure and ground state.", "r²SCAN binds trivalent Yb too weakly, by about 0.6 eV for each Yb atom beyond its usual error, and divalent YbCl₂ by 0.4, in our tests against measurement. It also puts Yb's filled 4f levels too high, which narrows the gap of a compound of divalent Yb or closes it.", "Beside the open 4f shell of trivalent Ce, Eu or Yb, the gap in r²SCAN+rVV10 usually opens at the 4f levels, and was 4 to 8 times too narrow in our tests on five oxides.", "r²SCAN+rVV10 can choose the wrong magnetic order, or give one to a crystal that really has none."], "caution": "The crystal's structure or ground state is in some doubt; see the notes after the results.", "structure": {"cell": {"a": 9.512, "c": 20.134}, "sites": [["Yb", "6c", 0, 0, 0.2339], ["H", "18f", 0.0308, 0.1937, 0.6437], ["H", "18f", 0.0839, 0.241, 0.8674], ["H", "18f", 0.0712, 0.5109, 0.7945], ["C", "9d", 0.534, 0, 0], ["C", "18f", 0.0201, 0.6419, 0.0613], ["O", "18f", 0.0161, 0.1809, 0.1551], ["O", "18f", 0.0397, 0.7722, 0.7616], ["O", "18f", 0.0517, 0.1961, 0.3195], ["O", "18f", 0.0581, 0.5688, 0.2618]], "relaxed_in": "r²SCAN+rVV10", "starting_structure": "a measured one from the Crystallography Open Database"}, "values": {"filled_shells": {"Yb 5d": {"electrons_per_atom": 1.1, "centre_eV": -4.19, "lower_mark_eV": -7.7, "upper_mark_eV": -1.4}, "Yb 4f": {"electrons_per_atom": 13.0, "centre_eV": -1.62, "lower_mark_eV": -2.6, "upper_mark_eV": -0.6}, "H 1s": {"electrons_per_atom": 0.4, "centre_eV": -7.12, "lower_mark_eV": -9.1, "upper_mark_eV": -3.9}, "C 2p": {"electrons_per_atom": 1.8, "centre_eV": -6.15, "lower_mark_eV": -9.5, "upper_mark_eV": -2.0}, "O 2p": {"electrons_per_atom": 4.7, "centre_eV": -3.69, "lower_mark_eV": -7.8, "upper_mark_eV": -0.9}}, "shares_within_0.3_eV_of_the_valence_band_top_percent": {"O 2p": 76, "C 2p": 15, "Yb 4f": 3, "H 1s": 1, "Yb 5d": 1, "the rest": 4}, "shares_within_0.3_eV_of_the_conduction_band_bottom_percent": {"Yb 4f": 94, "O 2p": 5, "the rest": 1}, "shares_of_the_highest_filled_state_percent": {"O 2p": 76, "C 2p": 16, "Yb 4f": 4, "Yb 5d": 1, "H 1s": 1, "the rest": 4}, "shares_of_the_lowest_empty_state_percent": {"Yb 4f": 96, "O 2p": 3, "the rest": 1}, "other_spins_edge_below_the_valence_band_top_eV": 0.02, "other_spins_edge_above_the_conduction_band_bottom_eV": 3.87, "top_and_bottom_have_opposite_spins": false}, "ground_state": {"method": "r²SCAN+rVV10", "program": "our DFT code", "energy_above_hull_meV_per_atom": 62, "magnetic_order": "ferromagnetic", "kind_of_order_is_decided_in_this_method": false}, "notes_on_the_results": {"notes": ["The remaining notes are on the crystal's structure and ground state.", "The magnetic order is undecided, since the lowest states are too close to rank with confidence.", "A distortion to a lower symmetry shifts atoms by up to 0.02 Å, which is averaged out in the structure that is given."]}, "run_times": {"this_property": ["Our DFT code, r²SCAN+rVV10 single point with density of states (106 atoms, 36 k-points, 210-point k-mesh for the density of states, spin-polarised): 29 min on 32 vCPUs (Intel Xeon)."]}}